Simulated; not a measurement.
{"formula": "V3W2Mo", "space_group": "Cmmm", "property": "optical response and colour of a metal", "method": {"name": "r²SCAN", "program": "dft", "known_error": "In our tests on 21 metals, its reflectance near 633 nm missed the measured one by 4 percentage points in the median, but by 19 to 28 in copper, TiN and AuAl₂, and in an earlier test by 38 in VN."}, "notes": ["The spectrum is that of independent particles, without local fields or spin–orbit coupling. The free electrons' damping isn't calculated, but taken as 0.1 eV. The transitions between bands are smeared by 0.1 eV, and their lifetimes, which would smooth peaks and dips, are left out.", "A reflectance is a flat surface's at normal incidence, and the colour is that of its mirror reflection in daylight. They and ε are means over polarisations. The film is free-standing and has that mean ε, and the sunlight is AM1.5G. The sphere is far smaller than the wavelength, and a value for a range is a mean over photon energy. The dip is the lowest clear local minimum from 390 to 750 nm, and its place is only rough.", "The lowest plasmon is taken as the first energy at which ε₁ rises through zero with an ε₂ under 2, or under 5 if that zero is sharp. The strongest peak of energy loss can lie far higher. Over 8 eV ε₁ often grazes zero, so the plasmon can be many eV wide, and another zero could have counted. Its energy hasn't been tested against measurement."], "structure": {"cell": {"a": 4.441, "b": 9.246, "c": 8.495}, "sites": [["V", "4k", 0, 0, 0.253], ["V", "8n", 0, 0.3332, 0.2503], ["W", "2b", 0.5, 0, 0], ["W", "2c", 0.5, 0, 0.5], ["W", "4i", 0, 0.1665, 0], ["Mo", "4j", 0, 0.1674, 0.5]], "relaxed_in": "r²SCAN", "starting_structure": "a calculated one from the Alexandria database"}, "values": {"unscreened_plasma_energy_of_free_electrons_eV": 6.4, "least_unscreened_plasma_energy_over_polarisations_eV": 5.81, "polarisation_of_plasmon_and_onset": "along a", "lowest_plasmon_eV": 10.78, "interband_onset_eV": null, "reflectance_percent": {"450 nm": 54, "550 nm": 57, "633 nm": 59, "650 nm": 60}, "permittivity_at_633_nm": {"ε1": -2.1, "ε2": 26}, "dip_in_reflectance": {"wavelength_nm": 400, "reflectance_percent": 50}, "interband_ε2": {"0.5 eV": 59, "0.75 eV": 31, "1 eV": 30, "1.25 eV": 30, "1.5 eV": 31, "2 eV": 25, "3 eV": 19, "5 eV": 18}, "plasmonic_quality_−ε1/ε2_at_633_nm": 0.08, "colour_CIELAB": {"L*": 80, "a*": 0, "b*": 2, "C*": 3}, "sunlight_absorbed_by_an_opaque_piece_percent": 35, "daylight_through_a_10_nm_film_percent": 17, "width_of_hyperbolic_range_eV": 0.0, "absorption_of_a_small_sphere_in_water_um2_per_um3": {"400 to 700 nm": 11, "700 to 1350 nm": 4.3}, "mean_interband_ε2_from_800_to_2500_nm": 33}, "ground_state": {"method": "r²SCAN", "program": "dft", "energy_above_hull_meV_per_atom": 22, "magnetic_order": "none"}, "notes_on_the_results": {"notes": ["The free electrons' plasma energy is 6.40 eV (6.8 along a, 6.6 along b and 5.8 along c). The plasmon is given for light polarised along a, where the crystal conducts best. That polarisation's ε₁ first rises through zero at 2.07 eV, but with an ε₂ of 23 that is too damped to count as a plasmon. The lowest zero that is sharp, or has little loss, is the plasmon at 10.78 eV.", "Up to 8 eV, the mean ε₂ of the transitions between bands has a local peak of 25 at 4.3 eV. For light polarised along a, the ε₂ of the transitions between bands is already over 1 at 0.3 eV, the lowest energy that is looked at, so no onset is given. A clear window, in which it stays under 1 just above the plasmon, is looked for only where the plasmon lies under 5 eV.", "At 633 nm, depending on the polarisation, it reflects 58% along a, 60% along b and 60% along c, a contrast of 3 points by the unrounded values.", "The absorption of a small sphere of it in water has no strong, clear peak between 0.5 and 5 eV, but rises to 24 μm² per μm³ by 5 eV. The sphere's plasmon needs ε₁ near −3.5 and a small ε₂.", "From 3.57 eV to 4.30 eV, ε₁ is negative for one polarisation and positive for another, and that is the widest of several such stretches. But to count as hyperbolic it has to be larger in size than ε₂ in both, and no such range is 0.05 eV wide. Within that stretch it comes nearest at 3.71 eV, where ε is 2.2 + 20i along a, −3.0 + 25i along b and 3.2 + 26i along c."]}, "run_times": {"this_property": ["r²SCAN single point with independent-particle optics (12 atoms, 400 k-points, 200-point k-mesh for the optics, 198 bands, k·p interpolation between the k-points): 4.8 min on 4 vCPUs (Intel Xeon)."]}}